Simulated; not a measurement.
{"formula": "Ti8MnAl2", "space_group": "Immm", "property": "relaxed structure and formation energy", "method": {"name": "r²SCAN", "program": "dft", "known_error": "On magnetic metals in our tests, it missed measured formation enthalpies by 0.08 eV per atom and volumes by 2% on average. Its competing phases and elements may have used any of our builds. Put on one zero, their energies agreed within 0.13 meV per atom in nine of ten, but about one magnetic run in fifty ended in another state."}, "notes": ["A learned potential took the relaxation's first steps, and DFT finished it. No distortion of lower symmetry was looked for, except any that an order of spins or orbitals brings, so the crystal may be unstable against one.", "The hull is built from a list of measured and predicted phases of these elements, in the same method. Most of those were relaxed by a learned potential and then loosely by DFT, which in a few left the potential's cell as it was.", "In our tests the cohesive energies of 22 transition metals missed by 0.4 eV per atom on average, and a compound carries its elements' errors in proportion.", "The states at the Fermi level are averaged over about 0.1 eV.", "A label such as Ti1 counts that element's sites, in the structure's order.", "The formation energy is relative to ω-Ti (lower in r²SCAN than its usual form), antiferromagnetic δ-Mn (lower in r²SCAN than its usual form) and fcc Al.", "Our list of phases has no other structure of this formula, so none was compared.", "r²SCAN can give a metal moments that are too large, or that the real one lacks, and can choose the wrong order."], "structure": {"cell": {"a": 4.599, "b": 6.005, "c": 13.09}, "sites": [["Ti", "4g", 0, 0.2621, 0], ["Ti", "4i", 0, 0, 0.1774], ["Ti", "8l", 0, 0.2329, 0.3704], ["Mn", "2b", 0, 0.5, 0.5], ["Al", "4j", 0.5, 0, 0.3118]], "relaxed_in": "r²SCAN", "before_relaxation": {"source": "a calculated one from the Alexandria database", "space_group": "Immm", "cell": {"a": 4.588, "b": 5.974, "c": 13.137}, "sites": [["Ti", "4g", 0, 0.2584, 0], ["Ti", "4i", 0, 0, 0.1795], ["Ti", "8l", 0, 0.2347, 0.3691], ["Mn", "2b", 0, 0.5, 0.5], ["Al", "4j", 0.5, 0, 0.3119]]}}, "values": {"formation_energy_eV_per_atom": -0.184, "energy_above_hull_meV_per_atom": 58, "cohesive_energy_eV_per_atom": 4.54, "band_gap_eV": 0.0, "states_at_fermi_level_per_eV_per_atom": 0.68, "unenhanced_sommerfeld_coefficient_mJ_per_K2_per_mol_of_atoms": 1.6, "density_g_per_cm3": 4.52, "volume_Å3_per_atom": 16.43, "magnetic_order": "antiferromagnetic", "kind_of_order_is_decided_in_this_method": true, "net_moment_μB_per_formula_unit": 0.0, "dimensions_of_bonding": 3, "is_polar": false, "nearest_neighbours_Å": {"Ti–Mn": 2.33, "Ti–Al": 2.8, "Ti–Ti": 2.8}, "neighbours": {"Ti1": "2 Mn at 2.79 Å, 8 Ti (2 at 2.81, 5 at 2.86 and 1 at 3.15 Å) and 2 Al at 2.85 Å", "Ti2": "8 Ti (2 at 2.81, 4 at 2.87 and 2 at 2.89 Å), 4 Al (2 at 2.89 and 2 at 3.01 Å) and 2 Mn at 3.27 Å", "Ti3": "1 Mn at 2.33 Å, 8 Ti at 2.80 to 3.39 Å and 3 Al (2 at 2.80 and 1 at 2.87 Å) [distorted anticuboctahedron]", "Mn": "12 Ti (4 at 2.33, 4 at 2.79 and 4 at 3.27 Å)", "Al": "12 Ti at 2.80 to 3.01 Å [anticuboctahedron]"}, "lowest_mixture_of_other_formulas": [{"formula": "Ti3Al", "space_group": "P6_3/mmc", "share_of_atoms": 0.364, "formation_energy_eV_per_atom": -0.296, "structure_is_from": "the Materials Project"}, {"formula": "Ti2MnAl", "space_group": "F-43m", "share_of_atoms": 0.364, "formation_energy_eV_per_atom": -0.368, "structure_is_from": "the Materials Project"}, {"formula": "Ti", "share_of_atoms": 0.273}], "energy_above_that_mixture_meV_per_atom": 58}, "run_times": {"relaxation_and_ground_state": ["The learned potential PET-OMat, first guess at the structure, which DFT may not use (11 atoms): 15 s on 4 vCPUs (AMD EPYC).", "r²SCAN single point, 3 runs (11 atoms, spin-polarised): from 43 s (48 k-points) to 6.4 min (192 k-points, light settings) on 4 vCPUs (AMD EPYC), summing to 13 min.", "r²SCAN relaxation, 3 runs (spin-polarised): from 17 s (11 atoms, 200 k-points, 8 steps) to 39 s (22 atoms, 120 k-points, 5 steps) on 16 vCPUs, summing to 85 s.", "r²SCAN single point, 15 runs (11 atoms, light settings): from 8 s (200 k-points) to 99 s (200 k-points, spin-polarised) on 4 vCPUs, summing to 8.1 min.", "r²SCAN single point, 16 runs (spin-polarised): from 10 s (22 atoms, 100 k-points, light settings) to 2.1 min (22 atoms, 96 k-points, light settings) on 16 vCPUs, summing to 9.2 min.", "r²SCAN single point with band energies (22 atoms, 252 k-points, bands at 150 k-points, spin-polarised): 36 s on 16 vCPUs (AMD EPYC).", "Together these used 4.4 vCPU-hours."]}}